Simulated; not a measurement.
{"formula": "TiAl2", "space_group": "I4_1/amd", "property": "optical response and colour of a metal", "method": {"name": "r²SCAN", "program": "dft", "known_error": "In our tests on 21 metals, its reflectance near 633 nm missed the measured one by 4 percentage points in the median, but by 19 to 28 in copper, TiN and AuAl₂, and in an earlier test by 38 in VN."}, "notes": ["The spectrum is that of independent particles, without local fields or spin–orbit coupling. The free electrons' damping isn't calculated, but taken as 0.1 eV. The transitions between bands are smeared by 0.1 eV, and their lifetimes, which would smooth peaks and dips, are left out.", "A reflectance is a flat surface's at normal incidence, and the colour is that of its mirror reflection in daylight. They and ε are means over polarisations. The film is free-standing and has that mean ε, and the sunlight is AM1.5G. The sphere is far smaller than the wavelength, and a value for a range is a mean over photon energy.", "The lowest plasmon is taken as the first energy at which ε₁ rises through zero with an ε₂ under 2, or under 5 if that zero is sharp. The strongest peak of energy loss can lie far higher. Over 8 eV ε₁ often grazes zero, so the plasmon can be many eV wide, and another zero could have counted. Its energy hasn't been tested against measurement."], "values": {"unscreened_plasma_energy_of_free_electrons_eV": 3.4, "least_unscreened_plasma_energy_over_polarisations_eV": 2.7, "polarisation_of_plasmon_and_onset": "across c", "lowest_plasmon_eV": 16.69, "interband_onset_eV": null, "reflectance_percent": {"450 nm": 48, "550 nm": 54, "633 nm": 55, "650 nm": 55}, "permittivity_at_633_nm": {"ε1": 0.56, "ε2": 22}, "interband_ε2": {"0.5 eV": 66, "0.75 eV": 48, "1 eV": 37, "1.25 eV": 31, "1.5 eV": 27, "2 eV": 21, "3 eV": 14, "5 eV": 15}, "colour_CIELAB": {"L*": 78, "a*": -1, "b*": 5, "C*": 5}, "sunlight_absorbed_by_an_opaque_piece_percent": 43, "daylight_through_a_10_nm_film_percent": 23, "width_of_hyperbolic_range_eV": 0.0, "absorption_of_a_small_sphere_in_water_um2_per_um3": {"400 to 700 nm": 15, "700 to 1350 nm": 4.8}, "mean_interband_ε2_from_800_to_2500_nm": 40}, "structure": {"origin_choice": 2, "cell": {"a": 3.95, "c": 24.164}, "sites": [["Ti", "8e", 0, 0.25, 0.297], ["Al", "8e", 0, 0.25, 0.125], ["Al", "8e", 0, 0.25, 0.7887]], "relaxed_in": "r²SCAN", "starting_structure": "a calculated one from the Materials Project"}, "ground_state": {"method": "r²SCAN", "program": "dft", "energy_above_hull_meV_per_atom": 0, "magnetic_order": "none"}, "notes_on_the_results": {"notes": ["The free electrons' plasma energy is 3.40 eV (3.7 across c and 2.7 along c). The plasmon is given for light polarised across c, where the crystal conducts best. That polarisation's ε₁ first rises through zero at 0.92 eV, but with an ε₂ of 31 that is too damped to count as a plasmon. The lowest zero that is sharp, or has little loss, is the plasmon at 16.69 eV.", "Up to 8 eV, the mean ε₂ of the transitions between bands has a local peak of 16 at 5.4 eV. For light polarised across c, the ε₂ of the transitions between bands is already over 1 at 0.3 eV, the lowest energy that is looked at, so no onset is given. A clear window, in which it stays under 1 just above the plasmon, is looked for only where the plasmon lies under 5 eV.", "At 633 nm, by axis, ε is 1.4 + 22i across c and −1.1 + 20i along c.", "The absorption of a small sphere of it in water has no strong, clear peak between 0.5 and 5 eV, but rises to 32 μm² per μm³ by 5 eV. The sphere's plasmon needs ε₁ near −3.5 and a small ε₂.", "From 0.92 eV to 2.16 eV, ε₁ is negative for one polarisation and positive for another, and that is the widest of several such stretches. But to count as hyperbolic it has to be larger in size than ε₂ in both, and no such range is 0.05 eV wide. Within that stretch it comes nearest at 1.36 eV, where ε is 2.9 + 28i across c and −5.6 + 34i along c."]}, "run_times": {"this_property": ["r²SCAN single point with independent-particle optics (12 atoms, 324 k-points, 77 empty bands): 5.8 min on 4 vCPUs (AMD EPYC)."]}}